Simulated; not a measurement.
{"formula": "TiO2", "space_group": "I4_1/amd", "property": "the optical frequencies, with the atoms that move in each", "method": {"name": "lattice dynamics at Γ, starting from the crystal as relaxed in r²SCAN0", "program": "our DFT code", "run_in": "r²SCAN0", "as_run": ["Our DFT code calculated the vibrations at Γ by perturbation theory in r²SCAN0, for the relaxed crystal."], "in_general": "The harmonic frequencies at the zone centre of the primitive cell are calculated in the ground state's own method and magnetic order, for a metal or an insulator. They leave out the longitudinal shift, anharmonicity and the rest of the zone, so they can't show that a crystal is stable. Against 15 or more crystals' measurements, r²SCAN's and HSE06's highest frequency was typically 2 or 3% off, more if soft. Our DFT code gives the force constants, or VASP the forces on displaced atoms, from which our own scripts take them. The scripts impose the crystal's symmetry and the acoustic sum rule, and find the modes."}, "notes": ["Our DFT code calculated the vibrations at Γ by perturbation theory in r²SCAN0, for the relaxed crystal."], "structure": {"origin_choice": 2, "cell": {"a": 3.75, "c": 9.529}, "sites": [["Ti", "4a", 0, 0.75, 0.125], ["O", "8e", 0, 0.25, 0.0817]], "relaxed_in": "r²SCAN0", "starting_structure": "a measured one from the Crystallography Open Database"}, "values": {"lowest_optical_vibration_at_Γ_in_cm⁻¹": 153, "highest_vibration_at_Γ_without_the_longitudinal_shift_in_cm⁻¹": 658}, "notes_on_the_results": {"notes": ["Optical vibrations at Γ in cm⁻¹, each with the element that has the largest share of its kinetic energy: 153 (×2, 100% Ti), 197 (×2, 100% O), 265 (×2, 62% O), 367 (60% O), 407 (96% Ti), 443 (×2, 98% O), 532 (96% O), 547 (100% O), 579 (100% O), 658 (×2, 100% O). In a polar crystal these are the transverse frequencies.", "Each element's frequency in cm⁻¹, if one of its atoms moved in every primitive cell, all in step, with the other atoms held, as a root mean square over sites and directions: Ti 236 and O 448. That leaves out the forces between an atom and its own copies, the nearest 3.8 Å away, so an atom that moved alone could be far faster. The root mean square of all the frequencies at Γ, with the three acoustic ones as zero, is 390 cm⁻¹."]}, "run_times": {"this_calculation": ["Our DFT code, r²SCAN0 DFPT Γ-point phonons with their ground state (6 atoms, 243 k-points): 4.2 min on 16 vCPUs (Intel Xeon)."]}}